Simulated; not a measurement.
{"formula": "Bi2NpMoO8", "space_group": "C2/m", "property": "electric field gradients and quadrupole couplings", "method": {"name": "r²SCAN+U (U = 1 eV on Np and 2.7 eV on Mo)", "program": "dft", "known_error": "In our tests on 74 crystals, none a known magnet or with a U, 83 quadrupole couplings lay typically 10% from the measured ones, but small ones can be far off, and in four salts with nearly degenerate d orbitals Fe's Mössbauer splittings were mostly 1.6 to 3 times too large."}, "notes": ["The gradients are for atoms at rest. Vzz is the tensor's principal value of largest size. A coupling is the size of eQVzz/h, for the isotope's tabulated quadrupole moment Q (Stone, IAEA, INDC(NDS)-0833, 2021, and for Bi arXiv:2503.19488). A site's number counts its element's sites in the structure's order. The gradients are calculated with harder PAW data than usual, which can change the gradients at elements other than Bi by about a tenth.", "Spin–orbit coupling is left out, which can move the gradients at and beside Bi and Np. In our tests it moved some heavy elements' by next to nothing, and Bi's in Bi₂Se₃ by over half.", "The gradients are those of the magnetic state, whose order, uneven filling of the orbitals or slight distortion can give a site a gradient or an asymmetry that the structure's symmetry forbids. Where it makes a site's atoms differ, the largest is given. An NQR line leaves out the hyperfine field of that order, which would split it.", "The remaining notes are on the crystal's structure and ground state.", "The ground state's moments on neptunium are the spins alone, without the orbital moments that spin–orbit coupling brings. The real moments on neptunium, and their order, may be quite different, or they may vanish.", "The gap in r²SCAN+U may be too narrow, but a U on Mo or W can also open a gap in a crystal that is really a metal.", "r²SCAN+U can choose the wrong magnetic order, or give one to a crystal that really has none."], "caution": "Some of these results are doubtful; see the notes after them.", "values": {"sites": {"Bi": {"Vzz_1e21_V_per_m2": -11.4, "asymmetry": 0.03, "Vzz_axis": "at 50° to its shortest bond (to O)", "isotope": "209Bi", "quadrupole_coupling_size_MHz": 117, "highest_NQR_line_MHz": 19.5}, "Np": {"Vzz_1e21_V_per_m2": null}, "Mo": {"Vzz_1e21_V_per_m2": 6.05, "asymmetry": 0.8, "isotope": "95Mo", "quadrupole_coupling_size_MHz": 3.22, "highest_NQR_line_MHz": 0.88}, "O1": {"Vzz_1e21_V_per_m2": 4.09, "asymmetry": 0.53, "isotope": "17O", "quadrupole_coupling_size_MHz": 2.53, "highest_NQR_line_MHz": 0.723}, "O2": {"Vzz_1e21_V_per_m2": -5.63, "asymmetry": 0.82, "isotope": "17O", "quadrupole_coupling_size_MHz": 3.49, "highest_NQR_line_MHz": 0.949}, "O3": {"Vzz_1e21_V_per_m2": -6.21, "asymmetry": 0.18, "isotope": "17O", "quadrupole_coupling_size_MHz": 3.85, "highest_NQR_line_MHz": 1.15}, "O4": {"Vzz_1e21_V_per_m2": -4.75, "asymmetry": 0.59, "isotope": "17O", "quadrupole_coupling_size_MHz": 2.94, "highest_NQR_line_MHz": 0.833}}}, "structure": {"cell": {"a": 7.357, "b": 7.157, "c": 6.802, "beta": 91.98}, "sites": [["Bi", "4i", 0.4868, 0, 0.737], ["Np", "2a", 0, 0, 0], ["Mo", "2c", 0, 0, 0.5], ["O", "4g", 0, 0.2725, 0], ["O", "4h", 0, 0.2821, 0.5], ["O", "4i", 0.1701, 0, 0.2489], ["O", "4i", 0.1813, 0, 0.7327]], "relaxed_in": "r²SCAN+U (U = 1 eV on Np and 2.7 eV on Mo)", "starting_structure": "a calculated one from the Alexandria database"}, "ground_state": {"method": "r²SCAN+U", "program": "dft", "energy_above_hull_meV_per_atom": 225, "magnetic_order": "ferromagnetic"}, "notes_on_the_results": {"notes": ["In 10²¹ V/m², Vzz comes out as −55.3 (asymmetry 0.99) at Np. That isn't given as a value, since the f shell may be partly filled, and this calculation can't be relied on for which of its orbitals are filled.", "By Löwdin's projections, Bi's p orbital along the axis of Vzz holds 0.54 electrons, and the two across it 0.50 each on average. These counts move charge from anions to cations, so they compare only between sites with like neighbours, and to about 0.03 electron. In our tests an imbalance of under 0.2 electron followed the gradient poorly.", "Where the asymmetry is near 1, Vzz's sign and axis say little.", "The remaining notes are on the crystal's structure and ground state.", "The crystal's relaxation began in space group Cmmm with 12 atoms in the primitive cell, and didn't keep that symmetry.", "The electrons with a U may settle in several states, and this is the lowest that a search found in this cell. An order of f orbitals can distort a crystal far more here than it really does."]}, "run_times": {"this_property": ["r²SCAN+U single point with electric field gradients (12 atoms, 240 k-points, spin-polarised, 800 eV cutoff): 73 s on 16 vCPUs (Intel Xeon).", "r²SCAN+U single point (12 atoms, 240 k-points, spin-polarised): 28 s on 16 vCPUs (Intel Xeon).", "Together these used 27 vCPU-minutes."]}}